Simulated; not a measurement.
{"formula": "HfTiF6", "space_group": "R-3m", "property": "orbital make-up of the electronic states", "method": {"name": "r²SCAN+U (U = 1.4 eV on Ti), with Löwdin's projections of the states", "program": "our DFT code", "known_error": "In our tests on eleven compounds of Cr to Ni, VASP's U, which acts on other orbitals than our DFT code's, gave the d states 1 to 9 points more of the valence edge, in one made the lowest empty state another band's, and moved the d states' centre up by up to 0.4 eV and the anion's p down by up to 0.6 in the five where those were compared, while another choice of orbitals often changes a share by 10 to 60% of itself."}, "notes": ["Our DFT code projects the states on free atoms' orbitals, made orthogonal by Löwdin's method, and our own script averages over energy, so counts and shares are approximate.", "A shell's centre is the mean energy of the middle 80% of its filled states, over all its element's atoms, and its marks are the means around their 10% and 90% points. Its count includes its share of the bonds, so a formally empty shell has one too.", "What a shell has below the lowest energy that is counted, as in the 2s bands of N, O and F, is left out, so its count can be short.", "Energies are from the valence-band top, and states are counted down to −12 eV. A shell may have gaps between its marks, so its centre is a mean and needn't be a level. Weight in a distant band can pull a mark far out, and the centre too.", "The U lowers the filled states of the shell that it acts on and raises the empty ones, so these figures depend on its size.", "The shares of the highest filled and the lowest empty state are means over any states that are degenerate with them. Those within 0.3 eV can differ, since a flatter band nearby can outweigh that state.", "The rest of the states lies in shells that aren't named, such as most elements' outer s, or in no orbital, as between the atoms. Most metals' empty p shells aren't projected on, so their neighbours' counts and shares take in part of that weight.", "These states are calculated without spin–orbit coupling, which would split Hf 5d.", "The remaining notes are on the crystal's structure and ground state.", "In our tests on five chlorides and bromides, the gap in r²SCAN with a U was up to 1.5 eV too narrow. We have tested no fluoride, whose gap may be several eV too narrow.", "r²SCAN+U can choose the wrong magnetic order, or give one to a crystal that really has none.", "With a U, an order of the d orbitals can distort a crystal far more than it really does."], "caution": "The crystal's structure or ground state is in some doubt; see the notes after the results.", "structure": {"cell": {"a": 5.86, "c": 14.165}, "sites": [["Hf", "3a", 0, 0, 0], ["Ti", "3b", 0, 0, 0.5], ["F", "18h", 0.1611, 0.8389, 0.0815]], "relaxed_in": "r²SCAN+U (U = 1.4 eV on Ti)", "starting_structure": "a calculated one from the Materials Cloud three-dimensional crystals database, as copied in the data set Massive Atomic Diversity"}, "values": {"filled_shells": {"Hf 5d": {"electrons_per_atom": 1.4, "centre_eV": -8.28, "lower_mark_eV": -9.2, "upper_mark_eV": -7.0}, "Ti 3d": {"electrons_per_atom": 2.4, "centre_eV": -1.19, "lower_mark_eV": -8.0, "upper_mark_eV": 0.0}, "F 2p": {"electrons_per_atom": 5.6, "centre_eV": -7.36, "lower_mark_eV": -8.9, "upper_mark_eV": -6.4}}, "shares_within_0.3_eV_of_the_valence_band_top_percent": {"Ti 3d": 92, "F 2p": 5, "Hf 5d": 3, "the rest": 1}, "shares_within_0.3_eV_of_the_conduction_band_bottom_percent": {"Ti 3d": 53, "Hf 5d": 39, "F 2p": 5, "the rest": 4}, "shares_of_the_highest_filled_state_percent": {"Ti 3d": 93, "F 2p": 7, "the rest": 1}, "shares_of_the_lowest_empty_state_percent": {"Ti 3d": 50, "Hf 5d": 43, "F 2p": 3, "the rest": 5}}, "ground_state": {"method": "r²SCAN+U", "program": "our DFT code", "energy_above_hull_meV_per_atom": 33, "magnetic_order": "antiferromagnetic"}, "notes_on_the_results": {"notes": ["The remaining notes are on the crystal's structure and ground state.", "The crystal's structure is within 0.1 Å of space group Fm-3m.", "The crystal's relaxation began in space group Fm-3m with 8 atoms in the primitive cell, and didn't keep that symmetry.", "The electrons with a U may settle in several states, and this is the lowest that a search found in this cell."]}, "run_times": {"this_property": ["Our DFT code, r²SCAN+U single point with density of states (16 atoms, 6×6×6 k-mesh, 12×12×12 k-mesh for the density of states, spin-polarised): 8.5 min on 16 vCPUs (AMD EPYC)."]}}